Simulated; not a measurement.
{"step": "CH3CCH* → CH2CCH* + H*", "face": "Ni₂Al₃(10-11)", "about": "Part of a network of reactions for the thermal atomic layer deposition of Ni2Al3 on itself. The slab was cut from the crystal at rev-vdW-DF2's lattice (a = 4.023, c = 4.895 Å), and is 8.5 Å thick, with its lowest 56% of atoms held and Al outermost. In rev-vdW-DF2 it had the lowest surface energy of 27 endings of 9 low-index faces that aren't polar, each in its smallest cell, at chemical potentials midway between those of the film's equilibria with its two neighbouring solids. In rev-vdW-DF2's tests of this slab with Cl, CO and an adatom, a finer k-mesh than the energies' moved an energy of adsorption by up to 0.01 eV (0.9%), a wider cell (where the site was the same) by 0.01 eV (0.9%), and more held layers by 0.04 eV (2.9%), where the percentages are of those energies' mean size.", "method": "Plane-wave PAW DFT in our DFT code. rev-vdW-DF2 made the structures and vibrations, from starts that learned potentials proposed, and r²SCAN+rVV10, optB88-vdW and RPBE are single points on those structures. optB88-vdW is close kin to rev-vdW-DF2, so their agreement shows little, and RPBE has no dispersion, so it binds large fragments too weakly. A star marks what is adsorbed. Each fragment is alone in its cell on a clean face, where a film that grows is crowded and rough. Energies are electronic, with no zero-point energy unless they say so. The slab is Al60Ni30, with its lowest 50 atoms held, in a cell of 1.21 nm² by 25 Å, with a dipole correction. Its k-mesh is 2×2 shifted for structures and 3×3 for energies, which are extrapolated from a Gaussian smearing of 0.2 eV. Each energy had a search for lower electronic states. rev-vdW-DF2's also tested for a magnet, and the other methods have spin only where it found one. Wavenumbers are with the slab held still, so by the reduced mass the stretch of a bond to one of its atoms is too low, by up to about half where that atom is much the lighter. Reactants and products are each at their lowest found, and apart, from runs that aren't among those timed here. Free molecules and solids were relaxed in rev-vdW-DF2 too, in cells and meshes of their own, and each method has one cutoff for them and the slab. Atoms count as bonded within 1.22 times the sum of their covalent radii plus 0.1 Å, and hollows of different stacking aren't told apart.", "search": "The learned potential PET-MAD began 18 scans and 40 guesses with the bonds half made, and refined the lowest, which it also tried at 24 other places. Another learned potential climbed from 32 copies of the lowest tops. DFT tried 3 of the lowest paths, and a lower one may exist. Moves between sites and conformers are taken to be faster than the step. One calculator jumped between all these structures, which is the likely cause of any warning on its trajectory's energy.", "known_errors": ["Against 15 barriers of small molecules on Ru, Rh, Ir and NiAl, derived from measurements (three are those of functionals that match molecular beams, one of them RPBE), the mean absolute error was 0.41 eV (46% of the mean size) in rev-vdW-DF2, 0.50 (55%) in r²SCAN+rVV10, 0.35 (39%) in optB88-vdW and 0.16 (18%) in RPBE. On average rev-vdW-DF2 put the 7 from the gas 0.56 eV (77%) too low, the 5 splittings on the surface 0.29 eV (31%) too low and the 3 recombinations 0.28 eV (22%) too high. In rev-vdW-DF2, 29 differences between them of over 0.2 eV (0.87 on average) were 58% off, and 86% had the right sign. So rev-vdW-DF2 missed our pass mark (0.2 eV and 25%, with differences under 50% off and 85% right in sign). RPBE met it. Trends between faces are barely tested. No measured case had a halogen, a precursor or a large ligand, or was on Mo or a silicide.", "A random 162 steps were searched again on PET-MAD alone, about three times as hard and from another seed. In rev-vdW-DF2 its top was over 0.1 eV lower (about 14% of a typical barrier) in 24, and that much higher in 11. Only 10 of the lower ones were converged saddles that lead to the products, and those were at most 0.5 eV lower.", "As a test of the program alone, VASP made r²SCAN+rVV10 single points on the same structures for 1099 steps of smaller fragments without spin. Its barriers differed from our DFT code's by a mean 0.004 eV (0.6% of their mean size), and by at most 0.03."], "outcome": "The top is a saddle that was converged on DFT's forces, with a negative curvature along its mode. DFT relaxations from its two sides gave the structures before and after it. Those could stop at 0.05 eV/Å, so either may be a shelf and no true minimum.", "top_above_the_reactants_eV": {"rev-vdW-DF2": 1.13, "r²SCAN+rVV10": 1.1, "optB88-vdW": 1.16, "RPBE": 1.22, "range": "0.12 eV, 10% of their mean size (0.06 eV without RPBE)"}, "top_above_the_free_molecule_eV": {"rev-vdW-DF2": -1.54, "r²SCAN+rVV10": -1.7, "optB88-vdW": -1.55, "RPBE": -0.65, "range": "1.05 eV, 77% of their mean size (0.16 eV without RPBE)", "signs": "agree"}, "reaction_energy_eV": {"rev-vdW-DF2": -0.08, "r²SCAN+rVV10": -0.2, "optB88-vdW": -0.1, "RPBE": -0.04, "range": "0.16 eV, 152% of their mean size (0.12 eV without RPBE)", "signs": "agree"}, "rates": {"about": "By transition-state theory, at kT/h over the highest in free energy of the top and the two sides, with no tunnelling, diffusion or count of equivalent paths. Where two fragments meet, a constant is per site, and is to be multiplied by both coverages. The adsorbate's atoms vibrate harmonically on a rigid slab, with imaginary modes and those under 50 cm⁻¹ raised to that, which understates the entropy of what is loosely bound.", "°C": [200, 300, 400], "forward": {"rev-vdW-DF2_zero_point_change_to_the_top_eV": -0.15, "rev-vdW-DF2_prefactor_over_the_top_at_300_°C_per_s": "3.4e+12", "log10_rate_constant_per_s": {"rev-vdW-DF2": [2.1, 4.0, 5.3], "r²SCAN+rVV10": [2.4, 4.2, 5.5], "optB88-vdW": [1.7, 3.7, 5.0], "RPBE": [1.2, 3.2, 4.6], "range": [1.2, 1.0, 0.9], "range_without_RPBE": [0.7, 0.5, 0.5]}}, "backward": {"rev-vdW-DF2_zero_point_change_to_the_top_eV": -0.03, "rev-vdW-DF2_prefactor_over_the_top_at_300_°C_per_s": "6.1e+12", "log10_rate_constant_per_s": {"rev-vdW-DF2": [0.2, 2.4, 4.0], "r²SCAN+rVV10": [-0.8, 1.6, 3.3], "optB88-vdW": [-0.4, 1.9, 3.5], "RPBE": [-0.3, 2.0, 3.6], "range": [1.0, 0.8, 0.7], "range_without_RPBE": [1.0, 0.8, 0.7]}}, "from_the_gas": {"about": "Of an ideal gas that is trapped at every collision, and then either leaves or takes this step, on 15 sites a nm².", "collisions_per_site_and_s_at_10_Pa": [13000.0, 12000.0, 11000.0], "log10_chance_per_collision": {"rev-vdW-DF2": [0.0, 0.0, 0.0], "r²SCAN+rVV10": [0.0, 0.0, 0.0], "optB88-vdW": [0.0, 0.0, 0.0], "RPBE": [0.0, 0.0, -0.1], "range": [0.0, 0.0, 0.1], "range_without_RPBE": [0.0, 0.0, 0.0]}}}, "in_rev-vdW-DF2": {"apart": {"CH3CCH*": "C to 2 Al (×2)", "CH2CCH*": "C to 2 Al (×2); C to 1 Al", "H*": "H to 1 Al"}, "along_the_path": {"before": {"eV_against_the_top_on_the_structures_mesh": -1.1, "parting_C4–H5_Å": 1.11, "bonded": "C to 2 Al (×2)"}, "top": {"eV_against_the_top_on_the_structures_mesh": 0.0, "parting_C4–H5_Å": 1.63, "bonded": "C to 2 Al (×2); C to 1 Al; H to 1 Al"}, "after": {"eV_against_the_top_on_the_structures_mesh": -1.08, "parting_C4–H5_Å": 3.51, "bonded": "C to 2 Al (×2); C to 1 Al; H to 1 Al"}}, "at_the_top": {"bonds_to_the_slab_Å": {"C1–Al(s)": [1.98, 2.06], "C3–Al(s)": [2.02, 2.13], "C4–Al(s)": [2.25], "H5–Al(s)": [1.82]}, "own_bonds_Å": {"C1–H2": 1.11, "C1–C3": 1.48, "C3–C4": 1.44, "C4–H6": 1.1, "C4–H7": 1.1}, "bader_charge_e": -2.76, "bader_charges_e": {"C1": -1.25, "H2": 0.01, "C3": -0.97, "C4": -0.2, "H5": -0.41, "H6": 0.03, "H7": 0.05}, "work_function_eV": {"clean": 3.87, "with_it": 3.79}, "largest_move_of_a_slab_atom_Å": 0.34, "wavenumbers_cm-1": "1055i 187 229 301 372 396 479 521 577 660 897 961 1005 1046 1136 1216 1291 1395 2916 2969 3047", "structure_Å": "C1 0.00 0.00 1.42; H2 -0.52 0.06 2.40; C3 1.43 0.39 1.40; C4 1.92 1.44 2.25; H5 1.67 2.93 1.64; H6 3.00 1.54 2.41; H7 1.31 1.74 3.12; Al(s) -0.95 1.20 0.04; Al(s) -0.31 -1.47 0.14; Al(s) 2.51 -0.71 0.10; Al(s) 1.84 2.01 0.07"}}, "notes": ["No barrier was sought between the gas and its adsorbed state."], "run_times": ["a search for a fragment's poses with the learned potential PET-MAD (97 atoms): 620 s on 16 vCPUs (Intel Xeon).", "a search for a step's saddles with the learned potential PET-MAD (97 atoms): 414 s on 16 vCPUs (AMD EPYC).", "rev-vdW-DF2 search for a saddle and its ends in our DFT code, with the learned potential PET-MAD choosing the steps (97 atoms): 1,498 s on 16 vCPUs (Intel Xeon).", "rev-vdW-DF2 relaxation of a slab in our DFT code (90 atoms): 31 s on 16 vCPUs (AMD EPYC).", "rev-vdW-DF2 single point on a slab in our DFT code, with a search for lower electronic states, 3 runs (90 to 97 atoms): 43 to 650 s each on 16 vCPUs (Intel Xeon).", "r²SCAN+rVV10 single point on a slab in our DFT code, with a search for lower electronic states, 2 runs (90 to 97 atoms): 135 to 270 s each on 16 vCPUs (AMD EPYC, Intel Xeon).", "optB88-vdW single point on a slab in our DFT code, with a search for lower electronic states, 2 runs (90 to 97 atoms): 32 to 104 s each on 16 vCPUs (AMD EPYC, Intel Xeon).", "RPBE single point on a slab in our DFT code, with a search for lower electronic states, 2 runs (90 to 97 atoms): 42 to 47 s each on 16 vCPUs (AMD EPYC, Intel Xeon).", "searches for saddles and their ends with a learned potential, and not DFT (97 atoms): 18 s on one shared H100.", "rev-vdW-DF2 force constants of an adsorbate by finite differences in our DFT code, 2 runs (97 atoms): 245 to 425 s each on 16 vCPUs (AMD EPYC)."]}